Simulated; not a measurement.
{"formula": "Sr2MgWO6", "space_group": "C2/m", "property": "refractive index and optical absorption", "method": {"name": "r²SCAN by independent particles, moved to HSE06's gap, without excitons, local fields, phonons or spin–orbit coupling", "program": "dft", "known_error": "In our tests on 54 crystals with direct gaps over 1.2 eV, it missed the refractive index measured below the gap by 3% on average, while Abbe numbers were about a quarter too high, and absorption near the edge was often only half the measured."}, "notes": ["If p, d or f levels of W form a band edge, spin–orbit coupling mixes them, which can brighten a weak or forbidden transition, though not one that parity forbids.", "The onsets share the error of HSE06's gap. In our tests on 35 oxides of early transition metals to which it gave over 4 eV, HSE06's gap was always wider than the measured one, mostly an edge of absorption, by 1.0 eV on average.", "Coordinates of k are in the reciprocal axes of the conventional cell.", "The remaining notes are on the crystal's structure and ground state.", "In a wide-gap oxide of Ti, V, Nb, Ta, Mo or W, the gap in r²SCAN is typically 0 to 15% below the measured edge of absorption, by our tests."], "values": {"refractive_index_at_long_wavelengths": 2.04, "electronic_permittivity": 4.17, "refractive_index_at_589_nm": 2.1, "birefringence_at_long_wavelengths": 0.008, "birefringence_at_589_nm": 0.008, "abbe_number": 27, "onset_of_direct_absorption_at_1_per_μm_eV": 4.73, "onset_above_band_gap_eV": 0.25, "onset_of_direct_absorption_at_10_per_μm_eV": 5.07, "direct_absorption_at_589_nm_per_μm": 0, "efficiency_of_an_ideal_solar_cell_0.5_μm_thick_by_direct_absorption_percent": 0.0}, "structure": {"cell": {"a": 9.676, "b": 5.587, "c": 5.618, "beta": 125.43}, "sites": [["Sr", "4i", 0.2502, 0, 0.7478], ["Mg", "2a", 0, 0, 0], ["W", "2d", 0, 0.5, 0.5], ["O", "4i", 0.2593, 0, 0.2106], ["O", "8j", 0.0253, 0.2582, 0.2852]], "relaxed_in": "r²SCAN", "starting_structure": "a calculated one from the Alexandria database"}, "ground_state": {"method": "r²SCAN", "program": "dft", "energy_above_hull_meV_per_atom": 0, "magnetic_order": "none"}, "notes_on_the_results": {"notes": ["Every transition is moved up by 1.03 eV, which makes the least direct gap 4.49 eV, as in HSE06. That is also its band gap, to within 0.02 eV.", "The transition across r²SCAN's least direct gap, at the zone-boundary point k = (1, 0, 0), is forbidden or nearly so: its Kane energy 2|p|²/m is under 0.01 eV. The first transition at that point whose mean Kane energy is 1 eV or more lies 0.69 eV higher.", "The polarisations' onsets lie close together: their spread, from where one reaches 1 per μm to where all do, is 0.02 eV.", "Up to 11 eV, the mean ε₂, smoothed by 0.1 eV, has peaks of 7.6 at 5.6 eV and 5.3 at 10.0 eV."]}, "run_times": {"this_property": ["HSE06 single point with band energies (10 atoms, 48 k-points, bands at 8 k-points): 12 s on 16 vCPUs (AMD EPYC).", "r²SCAN single point with independent-particle optics (10 atoms, 5×5×5 k-mesh, 84 bands, k·p interpolation between the k-points): 35 s on 4 vCPUs (AMD EPYC).", "r²SCAN single point with independent-particle optics (10 atoms, 5×5×5 k-mesh, 1 k-point for the optics, 31 empty bands): 13 s on 4 vCPUs (AMD EPYC).", "Together these used 6.4 vCPU-minutes."]}}